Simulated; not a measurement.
{"material": "amorphous SiO₂/largely crystalline HfO₂ with an oxide layer of 50% Dy and 50% Po", "family": "dipole layers between amorphous silica and largely crystalline hafnia", "design": {"dopant": "Dy", "codopant": "Po", "share": 50}, "added_cations_1e14_per_cm2": {"Dy": 3.63, "Po": 3.63}, "method": "Learned potentials made this structure. NEP89 quenched the two films, and PET-MAD relaxed them, and then, with every mass set to 25 u, melted the middle of the stack at 5000 K, held it at 3200 K for 4.5 ps, cooled it to 1400 K in 9 ps and then to 100 K, and relaxed it. r²SCAN in our DFT code at 500 eV (PAW, Γ point, dipole correction) then relaxed it for up to 12 steps, towards 0.12 eV/Å. Atoms tagged 0 stayed where the potentials put them, and those tagged 2 moved as one body. The undoped stacks' and crystalline oxides' values were calculated beforehand in our DFT code, with the same PAW files. A threshold shift is the vacuum step of a blank, which is the same stack with a layer of HfO₂, less this stack's. The learned potential is poor for open 4f shells, so it melted Y in place of Dy, and only the DFT relaxation tells the two apart. There Dy is trivalent, with its 4f electrons held in the core, so their levels are left out of the gap.", "check_against_measurements": "This method missed its check: for six elements, differences between mean shifts were 0.32 V off, where 0.25 was allowed and predicting no change gives 0.44. That supports a large change's direction, and not its size. The other quantities are unchecked. Measured with Dy alone, in other stacks: about −0.25 V from a 1 nm cap, of which an unknown share reached the interface (Van Elshocht et al., Journal of Vacuum Science and Technology B 27, 209, 2009). No measured shift was compared for Po.", "limits": "There is no silicon channel, gate metal or fixed charge, and the layer was put at the interface by hand. The potentials have no explicit long-range electrostatics. PET-MAD's energies favour large dipoles more than r²SCAN's do, so it probably exaggerates differences between layers. The slab's free faces can set its gap. The melt's height is fixed by an assumed volume for each oxide, which the added thickness mostly repeats.", "note": "This is one small glass. Its step scatters from glass to glass by 0.6 to 1.2 V, depending on the layer, so only the mean of many is a prediction. A state's shares are as our DFT code divides it among the atoms, and another division would give other shares.", "caution": "Some of these results are doubtful; see the notes after them.", "zero_of_the_shifts": "The blank only adds HfO₂ to HfO₂, which should shift nothing, yet its vacuum step lies 0.26 ± 0.05 V from that of the stack with no layer, for an unknown cause. So the zero of these shifts is unsure by about that much, and those from the blank were mostly more negative than the measured ones.", "threshold_shift_of_all_cells_V": {"mean": -0.681, "standard_error": 0.073, "cells": 126, "mean_from_the_stack_with_no_layer": -0.402}, "r2SCAN": {"vacuum_step_hafnia_less_silica_eV": 0.238, "slab_gap_eV": 1.739, "highest_filled_state_shares": {"O": 0.96, "Si": 0.0, "Hf": 0.04, "Po": 0.0, "Dy": 0.0}, "lowest_empty_state_shares": {"O": 0.44, "Si": 0.03, "Hf": 0.0, "Po": 0.52, "Dy": 0.0}, "threshold_shift_V": -2.079, "largest_force_left_eV_per_angstrom": 0.079, "dopants": {"Dy": {"effective_coordination_number": 5.54, "oxygen_bond_angstrom": 2.29, "share_of_its_oxygens_on_Si": 0.59, "share_of_its_oxygens_on_Hf": 0.45}, "Po": {"effective_coordination_number": 3.92, "oxygen_bond_angstrom": 2.102, "share_of_its_oxygens_on_Si": 0.53, "share_of_its_oxygens_on_Hf": 0.53}}, "Si_O_Si_bridges": 40, "oxygens_on_one_Si": 16, "O_O_bonds": 0}, "structure_from_the_learned_potentials": {"cell_angstrom": [10.5, 10.5, 30.0], "elements": "O Si O Si O O Si Si O Si O Si O O O O Si O O O O Si Si O O O Si O O O O O Si O O O O Si O O O O Si O O Si Si Si O O O Si O O Si O O O O O O Si Si O O O O O Si Si Si Si O Hf O O Hf O O O Hf Hf O O O Hf O Hf O Hf O O Hf O O O O Hf O O O O O Hf Hf O O Hf Hf O O Hf Hf O Hf O O Hf O O O O O O O O Hf O Hf O Hf O O O O O O Hf O O O Hf Hf Hf Po Po Dy O O O Dy O Po O O O Dy Dy O Po O O O O O O", "tags": "0011100001111100010101111001100101010111011010111111001101100000000000111122222221121211112122221211111121212222222221211112222111221212111121111111111111111111111111", "positions_angstrom": [[10.264, 2.8, 5.654], [2.263, 7.018, 7.198], [0.812, 1.967, 12.814], [5.432, 9.576, 14.263], [1.662, 8.615, 10.777], [3.798, 2.827, 8.443], [10.419, 5.594, 7.694], [8.931, 3.667, 6.163], [3.517, 6.931, 6.195], [10.482, 7.685, 15.354], [4.461, 1.087, 10.326], [3.89, 2.596, 10.065], [7.316, 4.034, 11.602], [4.204, 8.928, 10.114], [2.628, 7.058, 8.779], [5.298, 7.05, 8.019], [6.586, 6.3, 8.612], [9.4, 8.934, 15.258], [7.691, 7.498, 8.676], [9.02, 0.951, 16.634], [1.378, 5.684, 7.015], [0.198, 0.509, 12.488], [5.544, 6.764, 13.694], [9.1, 2.97, 10.267], [9.091, 0.499, 12.929], [4.754, 1.205, 6.502], [3.985, 2.627, 6.839], [6.521, 10.081, 10.98], [9.742, 4.373, 12.564], [5.816, 10.239, 8.473], [1.142, 0.468, 6.284], [3.999, 6.539, 14.344], [9.658, 3.0, 8.724], [0.186, 0.34, 10.881], [2.437, 2.69, 6.291], [2.028, 4.192, 13.367], [10.167, 6.987, 8.47], [5.933, 4.789, 11.245], [4.928, 3.638, 10.741], [5.732, 9.33, 15.807], [7.506, 3.908, 5.377], [8.86, 5.921, 10.553], [5.211, 10.176, 9.984], [3.308, 9.922, 7.594], [3.994, 10.477, 18.26], [5.055, 7.336, 6.432], [0.456, 9.465, 10.102], [9.036, 7.234, 9.59], [6.16, 5.846, 10.076], [6.506, 0.201, 13.743], [9.562, 8.615, 10.255], [2.18, 2.803, 12.56], [1.452, 8.335, 6.69], [1.031, 9.946, 8.691], [3.013, 7.787, 10.216], [2.53, 2.789, 10.946], [5.306, 8.948, 6.208], [3.238, 6.919, 11.518], [5.473, 5.586, 12.553], [5.923, 6.235, 5.566], [10.247, 4.506, 8.876], [1.723, 9.815, 7.269], [6.281, 4.722, 6.138], [6.855, 5.044, 7.627], [4.933, 3.802, 6.21], [8.547, 2.899, 7.546], [9.44, 5.187, 6.473], [0.447, 2.175, 8.139], [0.943, 2.064, 6.57], [4.836, 10.209, 7.167], [3.663, 1.173, 14.677], [8.888, 4.389, 11.256], [5.756, 5.154, 18.994], [2.113, 6.56, 20.379], [0.546, 6.334, 24.56], [0.54, 8.776, 24.622], [9.295, 2.388, 24.199], [2.291, 6.384, 22.601], [4.041, 6.333, 24.558], [2.292, 1.136, 22.617], [2.291, 7.63, 24.19], [9.119, 2.904, 17.198], [5.703, 1.981, 19.712], [9.292, 9.108, 22.808], [2.051, 1.891, 19.613], [5.794, 2.388, 24.199], [3.95, 10.376, 20.982], [5.828, 0.014, 20.232], [0.394, 4.778, 20.918], [3.952, 5.13, 17.904], [5.789, 6.388, 22.601], [0.249, 3.242, 18.535], [0.545, 4.971, 23.083], [2.292, 3.854, 22.802], [7.543, 8.776, 24.623], [0.543, 3.533, 24.618], [7.453, 4.938, 20.98], [9.292, 7.632, 24.192], [7.934, 7.387, 20.361], [2.517, 8.312, 19.65], [7.638, 10.115, 20.971], [3.856, 2.943, 17.873], [5.387, 8.323, 13.22], [9.194, 5.837, 20.176], [4.043, 10.223, 23.099], [0.528, 10.202, 20.825], [9.295, 6.384, 22.604], [5.311, 1.592, 17.548], [7.544, 10.224, 23.102], [5.794, 3.859, 22.804], [7.544, 1.091, 24.576], [2.293, 2.386, 24.2], [0.542, 10.223, 23.1], [9.296, 3.854, 22.8], [7.546, 4.97, 23.081], [0.546, 1.089, 24.576], [4.041, 8.774, 24.62], [9.353, 9.019, 20.326], [4.044, 1.088, 24.575], [5.435, 8.413, 19.781], [4.045, 5.874, 20.908], [0.654, 6.948, 14.033], [8.523, 4.868, 18.52], [5.794, 9.112, 22.812], [7.546, 3.533, 24.614], [5.793, 1.14, 22.617], [5.792, 7.63, 24.19], [0.396, 2.894, 16.116], [5.071, 8.598, 17.745], [6.967, 2.803, 17.568], [4.042, 4.97, 23.083], [2.292, 9.109, 22.809], [8.703, 2.44, 19.758], [9.294, 1.135, 22.618], [6.826, 7.655, 17.512], [7.541, 6.336, 24.554], [0.087, 7.299, 20.276], [1.884, 2.479, 17.513], [2.257, 5.302, 18.905], [3.985, 7.051, 17.48], [4.042, 3.531, 24.616], [2.387, 10.281, 19.671], [5.917, 6.588, 20.475], [7.022, 3.486, 19.5], [0.429, 0.111, 15.839], [0.217, 2.556, 20.486], [10.481, 4.675, 14.619], [1.2, 0.502, 17.737], [8.612, 4.052, 15.688], [6.808, 6.568, 14.596], [2.331, 8.024, 13.211], [1.013, 9.869, 13.244], [7.321, 1.085, 12.152], [3.875, 10.121, 14.134], [1.25, 8.609, 15.94], [2.593, 4.556, 16.226], [7.432, 5.748, 16.516], [7.976, 9.453, 16.9], [2.445, 1.355, 15.684], [3.954, 4.455, 14.751], [6.46, 10.443, 18.229], [5.29, 4.843, 16.279], [3.454, 2.024, 13.287], [9.746, 6.439, 16.062], [4.957, 1.676, 15.51], [9.349, 9.256, 18.48]]}, "structure_after_r2SCAN": {"cell_angstrom": [10.5, 10.5, 30.0], "elements": "O Si O Si O O Si Si O Si O Si O O O O Si O O O O Si Si O O O Si O O O O O Si O O O O Si O O O O Si O O Si Si Si O O O Si O O Si O O O O O O Si Si O O O O O Si Si Si Si O Hf O O Hf O O O Hf Hf O O O Hf O Hf O Hf O O Hf O O O O Hf O O O O O Hf Hf O O Hf Hf O O Hf Hf O Hf O O Hf O O O O O O O O Hf O Hf O Hf O O O O O O Hf O O O Hf Hf Hf Po Po Dy O O O Dy O Po O O O Dy Dy O Po O O O O O O", "tags": "0011100001111100010101111001100101010111011010111111001101100000000000111122222221121211112122221211111121212222222221211112222111221212111121111111111111111111111111", "positions_angstrom": [[10.264, 2.8, 5.654], [2.263, 7.018, 7.198], [0.653, 1.926, 12.738], [5.257, 9.42, 14.121], [1.674, 8.643, 10.767], [3.798, 2.827, 8.443], [10.419, 5.594, 7.694], [8.931, 3.667, 6.163], [3.517, 6.931, 6.195], [10.334, 7.435, 15.214], [4.368, 1.019, 10.302], [3.819, 2.532, 10.045], [7.244, 3.975, 11.54], [4.242, 8.866, 10.119], [2.628, 7.058, 8.779], [5.298, 7.05, 8.019], [6.586, 6.3, 8.612], [9.232, 8.667, 15.143], [7.691, 7.498, 8.676], [8.745, 0.673, 16.39], [1.378, 5.684, 7.015], [0.04, 0.476, 12.405], [5.419, 6.659, 13.622], [9.064, 2.947, 10.237], [8.93, 0.476, 12.815], [4.754, 1.205, 6.502], [3.985, 2.627, 6.839], [6.523, 10.167, 10.956], [9.635, 4.278, 12.555], [5.816, 10.239, 8.473], [1.142, 0.468, 6.284], [3.863, 6.477, 14.246], [9.658, 3.0, 8.724], [0.091, 0.332, 10.805], [2.437, 2.69, 6.291], [1.906, 4.141, 13.185], [10.167, 6.987, 8.47], [5.859, 4.722, 11.193], [4.862, 3.539, 10.757], [5.405, 9.108, 15.665], [7.506, 3.908, 5.377], [8.811, 5.876, 10.525], [5.193, 10.153, 9.977], [3.308, 9.922, 7.594], [3.696, 10.203, 18.07], [5.055, 7.336, 6.432], [0.441, 9.446, 10.088], [9.031, 7.203, 9.596], [6.103, 5.794, 10.04], [6.433, 0.013, 13.761], [9.574, 8.562, 10.277], [2.021, 2.737, 12.432], [1.452, 8.335, 6.69], [1.031, 9.946, 8.691], [3.005, 7.77, 10.23], [2.409, 2.719, 10.831], [5.306, 8.948, 6.208], [3.151, 6.864, 11.508], [5.352, 5.48, 12.491], [5.923, 6.235, 5.566], [10.247, 4.506, 8.876], [1.723, 9.815, 7.269], [6.281, 4.722, 6.138], [6.855, 5.044, 7.627], [4.933, 3.802, 6.21], [8.547, 2.899, 7.546], [9.44, 5.187, 6.473], [0.447, 2.175, 8.139], [0.943, 2.064, 6.57], [4.836, 10.209, 7.167], [3.441, 0.987, 14.504], [8.822, 4.342, 11.233], [5.514, 4.873, 18.749], [1.747, 6.215, 20.121], [0.178, 5.947, 24.313], [0.173, 8.389, 24.374], [8.927, 2.001, 23.951], [1.924, 5.996, 22.354], [3.673, 5.946, 24.311], [1.925, 0.748, 22.37], [1.924, 7.242, 23.943], [8.839, 2.604, 17.003], [5.37, 1.71, 19.493], [8.924, 8.721, 22.561], [1.74, 1.572, 19.46], [5.427, 2.001, 23.952], [3.598, 10.028, 20.753], [5.478, -0.267, 20.046], [0.059, 4.41, 20.684], [3.651, 4.865, 17.775], [5.421, 6.0, 22.353], [-0.077, 2.84, 18.368], [0.177, 4.583, 22.836], [1.925, 3.466, 22.554], [7.176, 8.389, 24.376], [0.175, 3.145, 24.37], [7.107, 4.615, 20.758], [8.924, 7.244, 23.944], [7.599, 7.071, 20.13], [2.14, 7.983, 19.407], [7.285, 9.775, 20.733], [3.552, 2.689, 17.636], [5.38, 8.194, 13.07], [8.881, 5.523, 20.039], [3.675, 9.835, 22.852], [0.158, 9.913, 20.57], [8.928, 5.996, 22.357], [5.026, 1.309, 17.372], [7.176, 9.837, 22.854], [5.426, 3.471, 22.557], [7.176, 0.703, 24.329], [1.925, 1.998, 23.952], [0.175, 9.835, 22.853], [8.929, 3.467, 22.552], [7.178, 4.583, 22.833], [0.178, 0.702, 24.329], [3.673, 8.387, 24.372], [8.99, 8.706, 20.092], [3.676, 0.701, 24.328], [5.114, 8.128, 19.584], [3.696, 5.566, 20.526], [0.453, 6.73, 13.851], [8.26, 4.529, 18.356], [5.426, 8.725, 22.564], [7.178, 3.146, 24.367], [5.426, 0.752, 22.37], [5.424, 7.243, 23.943], [0.179, 2.574, 15.962], [4.768, 8.316, 17.57], [6.683, 2.524, 17.352], [3.675, 4.582, 22.835], [1.924, 8.721, 22.561], [8.372, 2.079, 19.579], [8.926, 0.748, 22.371], [6.531, 7.391, 17.334], [7.173, 5.948, 24.307], [-0.254, 6.998, 20.106], [1.605, 2.136, 17.406], [1.864, 4.976, 18.615], [3.682, 6.767, 17.308], [3.674, 3.144, 24.368], [2.043, 9.947, 19.462], [5.6, 6.296, 20.253], [6.73, 3.174, 19.298], [0.179, -0.149, 15.66], [-0.133, 2.161, 20.308], [10.393, 4.47, 14.615], [0.93, 0.157, 17.567], [8.425, 3.828, 15.528], [6.653, 6.409, 14.552], [2.12, 7.913, 13.211], [0.804, 9.806, 13.165], [7.134, 1.082, 12.268], [3.725, 9.975, 13.852], [1.15, 8.389, 15.628], [2.329, 4.436, 15.944], [7.137, 5.444, 16.453], [7.682, 9.181, 16.693], [2.217, 1.026, 15.515], [3.757, 4.377, 14.582], [6.168, 10.17, 18.039], [5.039, 4.614, 16.137], [3.263, 1.921, 13.167], [9.677, 6.188, 15.981], [4.739, 1.471, 15.32], [9.064, 8.946, 18.242]]}, "notes_on_the_results": {"known_limit": "Where our DFT code holds a lanthanide's 4f shell in the core, it uses pslibrary's PAW files with an added f projector. That projector was set by agreement with VASP, so a repeat in VASP isn't wholly independent. "}, "run_times": ["melt and quench of 2 cells with the learned potential PET-MAD, 64 runs (166 atoms): 2,064 to 7,037 s each on 4 vCPUs (AMD EPYC, Intel Xeon).", "r²SCAN relaxation in our DFT code, 128 runs (166 atoms): 518 to 2,985 s each on 16 vCPUs (AMD EPYC, Intel Xeon).", "HSE06 single point in our DFT code, 4 runs (166 atoms): 875 to 1,582 s each on 16 vCPUs (AMD EPYC, Intel Xeon)."]}